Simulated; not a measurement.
{"formula": "BaPtZn", "space_group": "P6_3/mmc", "property": "Bader charges", "method": {"name": "r²SCAN, with Bader's analysis of the density", "program": "our DFT code", "known_error": "In our tests on over 100 crystals, our DFT code's and VASP's mean charges of an element differed by 0.01 e in the median, and by about 0.3 e at most, in perchlorates, where our DFT code's match a calculation with all the electrons."}, "notes": ["A Bader charge is not an oxidation state: in a salt it's usually smaller, and in an alloy it also counts how the atoms share the space.", "Our own script averages the atoms' charges, and gives any maximum of the density on a bond between two like atoms of a non-metal or metalloid to those atoms.", "Electrons between the atoms, as in an electride, count as an atom's unless the density has a maximum there.", "The values leave out spin–orbit coupling."], "values": {"mean_charges_e": {"Ba": 1.27, "Pt": -1.36, "Zn": 0.08}, "mean_basin_volumes_Å3": {"Ba": 26.9, "Pt": 32.2, "Zn": 19.1}}, "structure": {"cell": {"a": 4.437, "c": 9.171}, "sites": [["Ba", "2a", 0, 0, 0], ["Pt", "2c", "1/3", "2/3", 0.25], ["Zn", "2d", "1/3", "2/3", 0.75]], "relaxed_in": "r²SCAN", "starting_structure": "a calculated one from the Open Quantum Materials Database"}, "ground_state": {"method": "r²SCAN", "program": "our DFT code", "energy_above_hull_meV_per_atom": 0, "magnetic_order": "none"}, "run_times": {"this_property": ["Our DFT code, r²SCAN single point with Bader charges (6 atoms, 726 k-points): 14 s on 4 vCPUs (AMD EPYC)."]}}